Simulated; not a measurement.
{"material": "NbCo₂ on GaSb(110)", "family": "metallic compounds on III–V and II–VI semiconductors", "design": {"semiconductor": "GaSb", "face": "(110)", "contact": "NbCo2"}, "name": "NbCo₂ on GaSb(110)", "semiconductor": "GaSb", "semiconductor_face": "(110)", "contact": "NbCo2", "contact_structure": "relaxed from COD 1525052", "contact_space_group": "Fd-3m", "spin": "collinear, started from parallel moments", "terminating_element": null, "segregated_element": null, "method": "Periodic cells of alternating semiconductor and contact, each with two interfaces and its own orientation of the contact, which takes the strain. The learned potential PET-MAD chose each cell's endings and arrangement. Our DFT code then relaxed all but the semiconductor's middle in r²SCAN (PAW, 480 eV). A barrier joins r²SCAN's Fermi level to the bulk's HSE06 band edges through the electrostatic potential in that middle, with spin–orbit coupling in the valence edge. It and the interface energy are means of the cell's two interfaces. The interface energy is against the bulk semiconductor and the strained contact, whose strain energy is r²SCAN's, at the chemical potentials given, which are in the middle of any range that is left free, and against the pure element for any added atoms. What any stress in that crystal adds to their difference is taken out. The comparison with measurements doesn't test that strain energy. The interface energy with no reservoir has each cell at the potentials that favour it least, of those that the two crystals allow. A relaxation has settled once its forces are under 0.12 eV/Å and the next step promises under 0.03 eV, or once they are under 0.35 eV/Å and two steps have gained under 0.03 eV.", "check_against_measurements": {"summary": "This method failed its comparison with measurements on such contacts. Against 47 published barriers of cleanly laid contacts on III–V crystals, nearly all pure metals and two on an antimony-covered face, it was 0.30 eV off (root mean square), and 0.19 eV too low on average. The difference between two contacts on one crystal was 0.22 eV off, which is worse than the 0.17 eV of predicting none, though the difference between two semiconductors under one metal did beat that. These compounds, the ordered alloys and interface energies are unchecked. So these values are this method's, and aren't known to be a real contact's.", "properties": {}}, "notes": ["every interface is clean and at 0 K; the search lets the outer 3 to 4 Å of each crystal mix, which for a reactive metal can take up most or all of the contact, as that may be only 11 Å thick", "the search is short and can miss the lowest arrangement, and the barriers have no image lowering or band bending", "the k-mesh is shifted to leave out the zone's centre, so states at a band's very edge aren't sampled; a negative barrier means that the Fermi level lies in the band, and its size is rough", "VASP supplied the band edges' small steps from the k-mesh to the true extrema, and the spin–orbit shift"], "electron_barrier_eV": 0.33, "hole_barrier_eV": 0.2, "hse06_band_gap_eV": 0.54, "interface_energy_J_per_m2": 0.75, "interface_energy_with_no_reservoir_J_per_m2": 0.8, "values_are": "means over the cells", "cells_without_a_result": 0, "barrier_standard_error_eV": 0.1, "barrier_standard_error_is": "from the 0.14 eV by which such a contact's cells usually scatter", "chemical_potentials_against_the_elements_eV": {"Ga": -0.23, "Sb": -0.23, "Nb": -0.13, "Co": -0.07}, "cells": [{"contact_face": "(111)", "contact_strains_percent": [4.5, 2.4], "area_angstrom2": 106.4, "formula": "Co59Ga53Nb35Sb53", "electron_barrier_eV": 0.31, "hole_barrier_eV": 0.22, "interface_energy_J_per_m2": 0.74, "rough_electron_barriers_at_the_semiconductors_upper_and_lower_faces_from_the_field_in_its_middle_eV": [0.39, 0.23], "k_mesh": [4, 2, 1], "largest_force_eV_per_angstrom": 0.086, "relaxation_settled": true, "thickest_mixed_layer_angstrom": 0.4, "contact_atoms": 94, "contact_atoms_over_3.6_angstrom_from_the_semiconductors": 54, "structure_from_the_learned_potential": {"lattice_angstrom": [[-8.672, 0.0, 0.0], [-4.336, -12.264, 0.0], [0.444, 2.902, 39.654]], "species": ["Co", "Co", "Co", "Co", "Co", "Nb", "Nb", "Nb", "Nb", "Nb", "Co", "Co", "Co", "Co", "Co", "Co", "Co", "Co", "Co", "Co", "Co", "Co", "Co", "Co", "Co", "Nb", "Nb", "Nb", "Nb", "Nb", "Ga", "Ga", "Ga", "Ga", "Ga", "Sb", "Nb", "Sb", "Sb", "Sb", "Ga", "Ga", "Sb", "Sb", "Sb", "Ga", "Sb", "Ga", "Sb", "Ga", "Sb", "Sb", "Ga", "Ga", "Ga", "Sb", "Sb", "Sb", "Sb", "Sb", "Ga", "Ga", "Ga", "Ga", "Sb", "Sb", "Sb", "Sb", "Ga", "Ga", "Ga", "Ga", "Sb", "Sb", "Sb", "Sb", "Ga", "Ga", "Ga", "Ga", "Sb", "Sb", "Sb", "Sb", "Ga", "Ga", "Ga", "Ga", "Sb", "Sb", "Sb", "Sb", "Ga", "Ga", "Ga", "Ga", "Sb", "Sb", "Sb", "Sb", "Ga", "Ga", "Ga", "Ga", "Ga", "Ga", "Sb", "Ga", "Sb", "Ga", "Sb", "Sb", "Sb", "Sb", "Ga", "Ga", "Sb", "Ga", "Sb", "Ga", "Ga", "Ga", "Ga", "Sb", "Sb", "Sb", "Ga", "Sb", "Sb", "Sb", "Sb", "Ga", "Sb", "Ga", "Ga", "Sb", "Nb", "Nb", "Nb", "Nb", "Co", "Ga", "Co", "Co", "Co", "Nb", "Nb", "Nb", "Nb", "Nb", "Co", "Co", "Co", "Co", "Co", "Co", "Co", "Co", "Co", "Co", "Co", "Co", "Co", "Co", "Co", "Nb", "Nb", "Nb", "Nb", "Nb", "Co", "Co", "Co", "Co", "Co", "Nb", "Nb", "Nb", "Nb", "Nb", "Co", "Co", "Co", "Co", "Co", "Co", "Co", "Co", "Co", "Co", "Co", "Co", "Co", "Co", "Co", "Nb", "Nb", "Nb", "Nb", "Nb"], "cartesian_positions_angstrom": [[-8.014, -2.415, -16.099], [-3.744, -9.979, -16.05], [-3.773, -0.228, -15.942], [-7.876, -7.614, -16.002], [-3.894, -4.903, -16.012], [-9.362, -4.815, -15.78], [-9.698, -9.82, -15.663], [-0.629, -0.036, -15.684], [-5.053, -7.68, -15.62], [-5.224, -2.661, -15.681], [-9.487, -2.534, -14.27], [-9.481, -7.425, -14.274], [-3.022, -6.224, -14.278], [-7.292, -3.789, -14.273], [-5.139, -9.956, -14.143], [-2.989, -1.352, -14.082], [-11.653, -11.128, -14.155], [-5.112, -0.084, -14.034], [-5.16, -4.977, -14.012], [-7.287, -6.252, -14.2], [-7.271, -1.325, -14.159], [-2.988, -3.788, -14.169], [-7.307, -8.696, -13.989], [-7.311, -11.169, -14.188], [-11.698, -8.708, -14.162], [-9.542, -5.039, -13.158], [-9.406, -9.926, -12.996], [-5.196, -2.524, -12.961], [-5.184, -7.372, -12.864], [-0.8, -0.192, -12.863], [-8.088, -2.593, -12.3], [-2.124, -2.6, -12.178], [-10.887, -7.486, -12.28], [-8.2, -7.389, -12.183], [-3.6, -0.219, -12.067], [-6.619, 0.038, -11.915], [-3.676, -9.786, -12.004], [-6.517, -10.113, -11.863], [-3.524, -4.996, -11.881], [-6.828, -4.999, -11.879], [-10.665, -9.371, -10.005], [-6.594, -2.871, -9.941], [-4.418, -7.703, -9.966], [-8.882, -1.279, -9.882], [-4.324, -1.427, -9.73], [-2.208, -3.009, -9.686], [-8.714, -7.662, -9.584], [-6.547, -9.108, -9.348], [-6.467, -4.503, -7.712], [-4.335, -6.159, -7.668], [-10.844, -10.65, -7.628], [-2.173, -4.609, -7.61], [-12.928, -12.232, -7.548], [-8.753, -12.215, -7.509], [-8.619, -6.02, -7.516], [-6.501, -10.853, -7.452], [-8.672, -7.665, -5.42], [-4.336, -7.665, -5.42], [-4.336, -1.533, -5.42], [-8.672, -1.533, -5.42], [-6.504, -3.066, -5.42], [-2.168, -3.066, -5.42], [-6.504, -9.198, -5.42], [-10.84, -9.198, -5.42], [-6.504, -4.599, -3.252], [-2.168, -4.599, -3.252], [-6.504, -10.731, -3.252], [-10.84, -10.731, -3.252], [-4.336, 0.0, -3.252], [0.0, 0.0, -3.252], [-4.336, -6.132, -3.252], [-8.672, -6.132, -3.252], [-4.336, -1.533, -1.084], [-8.672, -1.533, -1.084], [-4.336, -7.665, -1.084], [-8.672, -7.665, -1.084], [-6.504, -9.198, -1.084], [-10.84, -9.198, -1.084], [-2.168, -3.066, -1.084], [-6.504, -3.066, -1.084], [-6.504, -10.731, 1.084], [-10.84, -10.731, 1.084], [-2.168, -4.599, 1.084], [-6.504, -4.599, 1.084], [-4.336, -6.132, 1.084], [-8.672, -6.132, 1.084], [0.0, 0.0, 1.084], [-4.336, 0.0, 1.084], [-4.336, -7.665, 3.252], [-8.672, -7.665, 3.252], [-8.672, -1.533, 3.252], [-4.336, -1.533, 3.252], [-2.168, -3.066, 3.252], [-6.504, -3.066, 3.252], [-10.84, -9.198, 3.252], [-6.504, -9.198, 3.252], [-2.168, -4.599, 5.42], [-6.504, -4.599, 5.42], [-10.84, -10.731, 5.42], [-6.504, -10.731, 5.42], [0.0, 0.0, 5.42], [-4.336, 0.0, 5.42], [-8.672, -6.132, 5.42], [-4.336, -6.132, 5.42], [-10.84, -9.17, 7.559], [-2.167, -3.064, 7.578], [-4.34, -1.541, 7.595], [-6.505, -9.209, 7.592], [-4.349, -7.655, 7.6], [-6.515, -3.066, 7.598], [-8.661, -7.661, 7.602], [-8.678, -1.522, 7.611], [-2.138, -4.654, 9.695], [-10.836, -10.722, 9.702], [-8.683, -12.237, 9.742], [-4.37, -6.076, 9.749], [-6.509, -10.74, 9.781], [-8.65, -0.002, 9.808], [-6.539, -4.568, 9.796], [-8.653, -6.206, 9.832], [-2.19, -2.965, 11.69], [-10.784, -9.107, 11.777], [-6.69, -9.056, 11.815], [-4.364, -7.711, 11.848], [-4.344, -1.462, 11.957], [-8.629, -1.532, 12.017], [-6.453, -3.2, 12.117], [-8.744, -7.441, 12.159], [-7.001, -5.171, 14.086], [-10.992, -10.569, 14.048], [-2.612, -3.825, 14.202], [-4.51, -12.157, 14.178], [-7.007, -10.226, 14.237], [-3.038, -1.016, 14.282], [-4.275, -6.981, 14.37], [-6.228, -2.113, 15.777], [-9.044, -11.709, 15.838], [-4.697, -9.48, 15.868], [-9.243, -2.236, 15.869], [-4.744, -4.662, 15.941], [-6.13, -12.022, 15.896], [-9.248, -7.08, 16.007], [-6.058, -6.848, 15.948], [-10.7, -9.238, 16.119], [-10.323, -4.816, 16.167], [-7.791, -4.781, 16.764], [-3.327, -2.084, 16.728], [-12.022, -11.957, 16.685], [-7.69, -9.28, 16.794], [-3.187, -7.034, 16.841], [-7.603, -7.026, 17.954], [-7.657, -2.132, 17.998], [-7.6, -11.896, 17.932], [-5.467, -8.239, 17.851], [-3.258, -4.597, 17.988], [-11.961, -9.483, 18.136], [-1.144, -0.883, 17.958], [-9.821, -10.669, 17.888], [-5.46, -3.355, 17.994], [-5.457, -10.712, 17.909], [-5.423, -0.881, 17.979], [-9.822, -3.359, 17.989], [-9.811, -5.81, 18.254], [-5.482, -5.831, 18.071], [-9.822, -8.286, 18.154], [-7.439, -4.417, 19.521], [-3.326, -2.259, 19.516], [-11.924, -11.8, 19.409], [-7.595, -9.636, 19.574], [-3.505, -6.96, 19.549], [-4.979, -9.406, 19.844], [-8.856, -7.14, 19.922], [-4.666, -4.531, 19.878], [-9.123, -2.138, 19.87], [-9.049, -11.839, 19.794], [-6.333, -7.058, 20.321], [-1.681, -4.704, 20.368], [-6.196, -1.921, 20.377], [-6.077, -12.076, 20.331], [-10.481, -9.336, 20.358], [-6.148, -9.432, 21.867], [-10.496, -7.024, 21.724], [-6.146, -4.579, 21.702], [-1.828, -2.085, 21.819], [-10.493, -11.882, 21.689], [-4.033, -10.715, 21.616], [-8.314, -8.238, 21.888], [-3.953, -5.773, 21.765], [-8.314, -3.356, 21.789], [-3.953, -0.862, 21.651], [-3.951, -8.274, 21.697], [-8.334, -5.771, 21.768], [-3.984, -3.334, 21.764], [-8.255, -0.871, 21.708], [-8.313, -10.688, 21.721], [-6.316, -7.089, 23.288], [-1.824, -4.343, 23.193], [-6.058, -2.334, 23.255], [-6.259, -11.769, 23.245], [-10.32, -9.513, 23.25]]}, "structure_relaxed_in_r2scan": {"lattice_angstrom": [[-8.672, 0.0, 0.0], [-4.336, -12.264, 0.0], [0.547, 2.858, 39.956]], "species": ["Co", "Co", "Co", "Co", "Co", "Nb", "Nb", "Nb", "Nb", "Nb", "Co", "Co", "Co", "Co", "Co", "Co", "Co", "Co", "Co", "Co", "Co", "Co", "Co", "Co", "Co", "Nb", "Nb", "Nb", "Nb", "Nb", "Ga", "Ga", "Ga", "Ga", "Ga", "Sb", "Nb", "Sb", "Sb", "Sb", "Ga", "Ga", "Sb", "Sb", "Sb", "Ga", "Sb", "Ga", "Sb", "Ga", "Sb", "Sb", "Ga", "Ga", "Ga", "Sb", "Sb", "Sb", "Sb", "Sb", "Ga", "Ga", "Ga", "Ga", "Sb", "Sb", "Sb", "Sb", "Ga", "Ga", "Ga", "Ga", "Sb", "Sb", "Sb", "Sb", "Ga", "Ga", "Ga", "Ga", "Sb", "Sb", "Sb", "Sb", "Ga", "Ga", "Ga", "Ga", "Sb", "Sb", "Sb", "Sb", "Ga", "Ga", "Ga", "Ga", "Sb", "Sb", "Sb", "Sb", "Ga", "Ga", "Ga", "Ga", "Ga", "Ga", "Sb", "Ga", "Sb", "Ga", "Sb", "Sb", "Sb", "Sb", "Ga", "Ga", "Sb", "Ga", "Sb", "Ga", "Ga", "Ga", "Ga", "Sb", "Sb", "Sb", "Ga", "Sb", "Sb", "Sb", "Sb", "Ga", "Sb", "Ga", "Ga", "Sb", "Nb", "Nb", "Nb", "Nb", "Co", "Ga", "Co", "Co", "Co", "Nb", "Nb", "Nb", "Nb", "Nb", "Co", "Co", "Co", "Co", "Co", "Co", "Co", "Co", "Co", "Co", "Co", "Co", "Co", "Co", "Co", "Nb", "Nb", "Nb", "Nb", "Nb", "Co", "Co", "Co", "Co", "Co", "Nb", "Nb", "Nb", "Nb", "Nb", "Co", "Co", "Co", "Co", "Co", "Co", "Co", "Co", "Co", "Co", "Co", "Co", "Co", "Co", "Co", "Nb", "Nb", "Nb", "Nb", "Nb"], "cartesian_positions_angstrom": [[-8.081, -2.513, -16.187], [-3.733, -9.862, -16.161], [-3.746, -0.105, -16.136], [-8.068, -7.421, -16.157], [-3.772, -4.969, -16.175], [-9.531, -4.975, -15.736], [-9.513, -9.876, -15.682], [-0.818, -0.04, -15.646], [-5.197, -7.439, -15.605], [-5.205, -2.544, -15.638], [-9.534, -2.549, -14.393], [-9.557, -7.444, -14.342], [-3.155, -6.223, -14.321], [-7.337, -3.835, -14.306], [-5.205, -9.858, -14.173], [-3.006, -1.346, -14.277], [-11.685, -11.108, -14.289], [-5.135, -0.069, -14.204], [-5.28, -4.982, -14.133], [-7.365, -6.247, -14.222], [-7.307, -1.292, -14.308], [-3.128, -3.756, -14.261], [-7.312, -8.652, -14.109], [-7.28, -11.111, -14.263], [-11.75, -8.679, -14.288], [-9.622, -4.985, -13.042], [-9.514, -9.901, -12.941], [-5.304, -2.499, -12.825], [-5.232, -7.401, -12.719], [-0.777, -0.104, -12.834], [-8.138, -2.556, -12.398], [-2.162, -2.539, -12.301], [-10.982, -7.462, -12.356], [-8.319, -7.406, -12.19], [-3.604, -0.237, -12.182], [-6.655, 0.047, -12.025], [-3.72, -9.73, -11.957], [-6.61, -10.1, -11.817], [-3.671, -4.948, -11.902], [-6.959, -5.003, -11.785], [-10.709, -9.322, -9.94], [-6.57, -2.832, -9.911], [-4.47, -7.749, -9.864], [-8.83, -1.289, -9.857], [-4.258, -1.464, -9.798], [-2.114, -3.061, -9.765], [-8.721, -7.652, -9.572], [-6.602, -9.136, -9.286], [-6.455, -4.488, -7.704], [-4.328, -6.151, -7.65], [-10.843, -10.669, -7.618], [-2.176, -4.596, -7.615], [-12.939, -12.241, -7.547], [-8.774, -12.272, -7.553], [-8.622, -6.0, -7.514], [-6.528, -10.895, -7.422], [-8.672, -7.665, -5.42], [-4.336, -7.665, -5.42], [-4.336, -1.533, -5.42], [-8.672, -1.533, -5.42], [-6.504, -3.066, -5.42], [-2.168, -3.066, -5.42], [-6.504, -9.198, -5.42], [-10.84, -9.198, -5.42], [-6.504, -4.599, -3.252], [-2.168, -4.599, -3.252], [-6.504, -10.731, -3.252], [-10.84, -10.731, -3.252], [-4.336, 0.0, -3.252], [0.0, 0.0, -3.252], [-4.336, -6.132, -3.252], [-8.672, -6.132, -3.252], [-4.336, -1.533, -1.084], [-8.672, -1.533, -1.084], [-4.336, -7.665, -1.084], [-8.672, -7.665, -1.084], [-6.504, -9.198, -1.084], [-10.84, -9.198, -1.084], [-2.168, -3.066, -1.084], [-6.504, -3.066, -1.084], [-6.504, -10.731, 1.084], [-10.84, -10.731, 1.084], [-2.168, -4.599, 1.084], [-6.504, -4.599, 1.084], [-4.336, -6.132, 1.084], [-8.672, -6.132, 1.084], [0.0, 0.0, 1.084], [-4.336, 0.0, 1.084], [-4.336, -7.665, 3.252], [-8.672, -7.665, 3.252], [-8.672, -1.533, 3.252], [-4.336, -1.533, 3.252], [-2.168, -3.066, 3.252], [-6.504, -3.066, 3.252], [-10.84, -9.198, 3.252], [-6.504, -9.198, 3.252], [-2.168, -4.599, 5.42], [-6.504, -4.599, 5.42], [-10.84, -10.731, 5.42], [-6.504, -10.731, 5.42], [0.0, 0.0, 5.42], [-4.336, 0.0, 5.42], [-8.672, -6.132, 5.42], [-4.336, -6.132, 5.42], [-10.834, -9.16, 7.563], [-2.176, -3.068, 7.582], [-4.35, -1.547, 7.586], [-6.493, -9.2, 7.582], [-4.342, -7.64, 7.606], [-6.526, -3.069, 7.602], [-8.647, -7.653, 7.605], [-8.688, -1.525, 7.606], [-2.128, -4.669, 9.692], [-10.837, -10.725, 9.699], [-8.676, -12.239, 9.719], [-4.38, -6.078, 9.781], [-6.517, -10.729, 9.76], [-8.651, 0.012, 9.791], [-6.544, -4.551, 9.807], [-8.648, -6.218, 9.852], [-2.09, -2.963, 11.673], [-10.819, -9.109, 11.769], [-6.77, -9.011, 11.754], [-4.421, -7.741, 11.858], [-4.241, -1.457, 11.935], [-8.569, -1.472, 12.03], [-6.378, -3.144, 12.112], [-8.825, -7.412, 12.214], [-6.744, -5.159, 13.971], [-11.039, -10.511, 14.098], [-2.523, -3.779, 14.214], [-4.646, -12.122, 14.19], [-6.977, -10.239, 14.171], [-2.963, -0.899, 14.259], [-4.467, -6.9, 14.349], [-6.233, -2.114, 15.793], [-9.047, -11.721, 15.818], [-4.648, -9.521, 15.792], [-9.236, -2.167, 15.799], [-4.646, -4.622, 15.93], [-6.178, -11.928, 16.112], [-9.115, -7.05, 15.997], [-6.33, -7.045, 16.073], [-10.454, -9.282, 16.211], [-10.362, -4.781, 16.273], [-7.673, -4.656, 16.618], [-3.36, -2.084, 16.653], [-11.975, -11.936, 16.618], [-7.654, -9.344, 16.778], [-3.186, -7.046, 16.733], [-7.553, -7.005, 18.117], [-7.643, -2.088, 18.064], [-7.588, -11.925, 18.07], [-5.404, -8.22, 18.057], [-3.24, -4.586, 18.116], [-11.933, -9.486, 18.091], [-1.115, -0.883, 18.05], [-9.777, -10.701, 18.062], [-5.497, -3.352, 18.096], [-5.447, -10.687, 18.049], [-5.446, -0.9, 18.068], [-9.791, -3.335, 18.061], [-9.731, -5.81, 18.228], [-5.425, -5.852, 18.088], [-9.766, -8.276, 18.215], [-7.56, -4.525, 19.5], [-3.267, -2.134, 19.522], [-11.919, -11.925, 19.495], [-7.556, -9.526, 19.611], [-3.264, -7.024, 19.601], [-4.701, -9.479, 19.998], [-8.975, -7.047, 20.065], [-4.688, -4.562, 19.978], [-9.04, -2.115, 19.985], [-9.028, -11.918, 19.979], [-6.105, -7.02, 20.487], [-1.761, -4.573, 20.45], [-6.13, -2.088, 20.434], [-6.105, -11.957, 20.435], [-10.467, -9.494, 20.455], [-6.084, -9.481, 21.938], [-10.445, -7.032, 21.916], [-6.093, -4.567, 21.907], [-1.79, -2.126, 21.9], [-10.429, -11.931, 21.896], [-3.935, -10.702, 21.899], [-8.255, -8.26, 21.946], [-3.953, -5.779, 21.927], [-8.264, -3.338, 21.888], [-3.951, -0.888, 21.887], [-3.941, -8.266, 21.926], [-8.258, -5.781, 21.911], [-3.944, -3.346, 21.902], [-8.285, -0.906, 21.886], [-8.279, -10.722, 21.923], [-6.095, -7.006, 23.442], [-1.773, -4.556, 23.357], [-6.055, -2.147, 23.371], [-6.117, -11.92, 23.365], [-10.403, -9.477, 23.407]]}}, {"contact_face": "(110)", "contact_strains_percent": [4.5, 4.5], "area_angstrom2": 106.4, "formula": "Co68Ga49Nb36Sb48", "electron_barrier_eV": 0.35, "hole_barrier_eV": 0.18, "interface_energy_J_per_m2": 0.77, "k_mesh": [4, 2, 1], "largest_force_eV_per_angstrom": 0.081, "relaxation_settled": true, "thickest_mixed_layer_angstrom": 1.0, "contact_atoms": 104, "contact_atoms_over_3.6_angstrom_from_the_semiconductors": 66, "structure_from_the_learned_potential": {"lattice_angstrom": [[8.672, 0.0, 0.0], [0.0, 12.264, 0.0], [3.421, -5.17, 38.654]], "species": ["Co", "Co", "Co", "Nb", "Nb", "Nb", "Nb", "Nb", "Nb", "Co", "Co", "Co", "Co", "Co", "Co", "Co", "Co", "Co", "Nb", "Co", "Nb", "Nb", "Co", "Nb", "Co", "Co", "Co", "Nb", "Nb", "Co", "Ga", "Ga", "Ga", "Ga", "Sb", "Sb", "Co", "Co", "Sb", "Sb", "Sb", "Sb", "Ga", "Sb", "Ga", "Sb", "Ga", "Ga", "Ga", "Ga", "Sb", "Sb", "Ga", "Sb", "Sb", "Ga", "Sb", "Sb", "Sb", "Sb", "Ga", "Ga", "Ga", "Ga", "Sb", "Sb", "Sb", "Sb", "Ga", "Ga", "Ga", "Ga", "Sb", "Sb", "Sb", "Sb", "Ga", "Ga", "Ga", "Ga", "Sb", "Sb", "Sb", "Sb", "Ga", "Ga", "Ga", "Ga", "Sb", "Sb", "Sb", "Sb", "Ga", "Ga", "Ga", "Ga", "Sb", "Sb", "Sb", "Sb", "Ga", "Ga", "Ga", "Ga", "Sb", "Ga", "Sb", "Ga", "Sb", "Sb", "Ga", "Ga", "Ga", "Ga", "Sb", "Ga", "Ga", "Sb", "Sb", "Sb", "Sb", "Sb", "Ga", "Sb", "Sb", "Ga", "Ga", "Ga", "Ga", "Co", "Co", "Nb", "Co", "Co", "Co", "Nb", "Nb", "Nb", "Co", "Nb", "Nb", "Co", "Co", "Co", "Co", "Co", "Co", "Co", "Co", "Co", "Nb", "Nb", "Nb", "Nb", "Nb", "Nb", "Co", "Co", "Co", "Co", "Co", "Co", "Co", "Co", "Co", "Co", "Co", "Co", "Nb", "Nb", "Nb", "Nb", "Nb", "Nb", "Co", "Co", "Co", "Co", "Co", "Co", "Co", "Co", "Co", "Co", "Co", "Co", "Nb", "Nb", "Nb", "Nb", "Nb", "Nb", "Co", "Co", "Co", "Co", "Co", "Co", "Co", "Co", "Co"], "cartesian_positions_angstrom": [[6.077, 5.614, -16.073], [3.225, 9.774, -16.067], [0.251, 1.512, -16.018], [4.639, 3.06, -15.989], [1.839, 4.081, -15.985], [4.482, 0.132, -15.929], [7.641, 8.4, -15.979], [7.359, 11.403, -15.992], [1.574, 7.014, -15.865], [4.635, 7.673, -15.991], [7.532, 3.597, -15.944], [1.769, 11.77, -15.889], [1.202, 9.679, -14.756], [5.291, 9.72, -14.86], [2.324, 1.616, -14.745], [8.107, 5.589, -14.719], [4.099, 5.685, -14.651], [6.919, 1.674, -14.635], [6.145, 7.115, -13.941], [6.113, 11.767, -13.86], [5.959, 3.993, -13.833], [3.149, 8.257, -13.87], [7.554, 9.73, -13.843], [0.315, 3.121, -13.879], [3.257, 3.612, -13.802], [1.755, 5.581, -13.769], [4.615, 1.524, -13.772], [0.295, 0.029, -13.743], [3.32, 11.262, -13.629], [0.337, 7.646, -13.564], [0.992, 9.973, -12.433], [5.452, 9.82, -12.534], [8.134, 5.429, -12.406], [4.009, 5.566, -12.344], [2.482, 1.567, -12.226], [6.729, 1.462, -12.111], [7.697, 11.358, -11.973], [3.23, 9.571, -11.793], [7.316, 8.057, -11.593], [1.94, 7.229, -11.502], [8.669, 4.542, -9.903], [4.385, 4.572, -9.884], [2.214, 3.013, -9.902], [4.427, 10.807, -9.896], [6.53, 2.978, -9.819], [0.008, 11.001, -9.692], [2.116, 9.37, -9.601], [6.625, 9.404, -9.356], [0.032, 6.077, -7.645], [4.32, 6.098, -7.64], [2.179, 1.593, -7.632], [6.459, 1.538, -7.596], [4.291, 12.258, -7.609], [2.168, 7.664, -7.58], [6.52, 7.578, -7.505], [0.004, 0.13, -7.482], [0.0, 10.731, -5.42], [0.0, 4.599, -5.42], [4.336, 10.731, -5.42], [4.336, 4.599, -5.42], [2.168, 3.066, -5.42], [2.168, 9.198, -5.42], [6.504, 3.066, -5.42], [6.504, 9.198, -5.42], [2.168, 1.533, -3.252], [2.168, 7.665, -3.252], [6.504, 1.533, -3.252], [6.504, 7.665, -3.252], [4.336, 6.132, -3.252], [4.336, 0.0, -3.252], [0.0, 6.132, -3.252], [0.0, 0.0, -3.252], [4.336, 4.599, -1.084], [4.336, 10.731, -1.084], [0.0, 4.599, -1.084], [0.0, 10.731, -1.084], [6.504, 9.198, -1.084], [6.504, 3.066, -1.084], [2.168, 9.198, -1.084], [2.168, 3.066, -1.084], [6.504, 7.665, 1.084], [6.504, 1.533, 1.084], [2.168, 7.665, 1.084], [2.168, 1.533, 1.084], [0.0, 0.0, 1.084], [0.0, 6.132, 1.084], [4.336, 0.0, 1.084], [4.336, 6.132, 1.084], [0.0, 10.731, 3.252], [0.0, 4.599, 3.252], [4.336, 10.731, 3.252], [4.336, 4.599, 3.252], [2.168, 3.066, 3.252], [2.168, 9.198, 3.252], [6.504, 3.066, 3.252], [6.504, 9.198, 3.252], [2.168, 1.533, 5.42], [2.168, 7.665, 5.42], [6.504, 1.533, 5.42], [6.504, 7.665, 5.42], [4.336, 6.132, 5.42], [4.336, 0.0, 5.42], [0.0, 6.132, 5.42], [0.0, 0.0, 5.42], [0.003, 10.685, 7.543], [6.478, 3.11, 7.532], [4.317, 10.699, 7.557], [2.21, 3.096, 7.577], [8.665, 4.58, 7.591], [4.336, 4.657, 7.626], [2.16, 9.149, 7.639], [6.479, 9.153, 7.669], [0.217, 0.222, 9.434], [4.23, 0.071, 9.627], [6.533, 1.488, 9.619], [8.63, 6.068, 9.784], [4.299, 6.098, 9.883], [2.248, 1.818, 9.926], [2.081, 7.636, 9.907], [6.469, 7.651, 9.95], [3.936, 10.323, 11.566], [0.518, 11.2, 11.726], [6.699, 2.85, 11.858], [0.174, 4.652, 12.152], [4.34, 4.687, 12.264], [1.56, 8.508, 12.419], [6.003, 8.671, 12.433], [3.16, 0.626, 12.547], [7.111, 0.413, 12.871], [2.305, 10.679, 13.628], [6.592, 4.532, 13.695], [2.125, 2.997, 13.692], [0.914, 0.542, 13.779], [3.709, 8.589, 13.883], [8.124, 2.52, 13.838], [7.868, 6.999, 13.889], [5.14, 11.184, 14.012], [8.09, 10.068, 13.966], [5.221, 6.637, 13.888], [2.252, 6.156, 13.989], [5.056, 2.116, 13.966], [0.165, 4.703, 14.693], [1.378, 8.551, 14.742], [5.98, 8.763, 14.772], [4.378, 4.49, 14.793], [3.077, 0.471, 14.862], [7.537, 0.501, 15.128], [2.256, 4.551, 15.953], [5.213, 0.518, 15.988], [8.017, 8.592, 16.1], [0.861, 11.377, 15.961], [3.493, 10.078, 16.003], [6.81, 2.931, 15.974], [1.001, 2.058, 16.074], [6.623, 5.897, 16.016], [3.908, 7.108, 16.049], [3.676, 2.524, 16.066], [0.807, 6.601, 16.073], [6.651, 10.708, 16.129], [3.096, 0.321, 17.131], [5.774, 8.561, 17.023], [0.056, 4.366, 16.968], [7.126, 0.491, 17.377], [1.57, 8.758, 17.036], [4.404, 4.667, 17.092], [0.843, 0.495, 18.118], [3.678, 8.6, 18.259], [6.637, 4.536, 18.221], [2.359, 3.242, 18.32], [5.204, 11.169, 18.277], [7.878, 7.235, 18.255], [5.067, 1.982, 18.2], [8.12, 10.171, 18.243], [2.08, 6.275, 18.233], [8.065, 2.516, 18.361], [2.272, 10.696, 18.349], [5.204, 6.584, 18.352], [7.614, 0.456, 19.573], [1.548, 8.594, 19.391], [4.565, 4.435, 19.369], [2.873, 0.63, 19.382], [5.819, 8.799, 19.321], [8.845, 4.715, 19.219], [5.174, 0.487, 20.306], [8.005, 8.642, 20.401], [2.309, 4.644, 20.391], [6.571, 2.942, 20.494], [0.897, 11.3, 20.449], [3.92, 6.986, 20.479], [0.829, 2.033, 20.498], [3.598, 10.021, 20.486], [6.746, 5.916, 20.456], [3.742, 2.529, 20.553], [6.63, 10.713, 20.475], [0.777, 6.628, 20.544], [3.167, 0.413, 21.655], [5.909, 8.646, 21.611], [0.187, 4.435, 21.518], [7.085, 0.481, 21.777], [1.382, 8.669, 21.696], [4.362, 4.663, 21.648]]}, "structure_relaxed_in_r2scan": {"lattice_angstrom": [[8.672, 0.0, 0.0], [0.0, 12.264, 0.0], [3.341, -5.148, 39.035]], "species": ["Co", "Co", "Co", "Nb", "Nb", "Nb", "Nb", "Nb", "Nb", "Co", "Co", "Co", "Co", "Co", "Co", "Co", "Co", "Co", "Nb", "Co", "Nb", "Nb", "Co", "Nb", "Co", "Co", "Co", "Nb", "Nb", "Co", "Ga", "Ga", "Ga", "Ga", "Sb", "Sb", "Co", "Co", "Sb", "Sb", "Sb", "Sb", "Ga", "Sb", "Ga", "Sb", "Ga", "Ga", "Ga", "Ga", "Sb", "Sb", "Ga", "Sb", "Sb", "Ga", "Sb", "Sb", "Sb", "Sb", "Ga", "Ga", "Ga", "Ga", "Sb", "Sb", "Sb", "Sb", "Ga", "Ga", "Ga", "Ga", "Sb", "Sb", "Sb", "Sb", "Ga", "Ga", "Ga", "Ga", "Sb", "Sb", "Sb", "Sb", "Ga", "Ga", "Ga", "Ga", "Sb", "Sb", "Sb", "Sb", "Ga", "Ga", "Ga", "Ga", "Sb", "Sb", "Sb", "Sb", "Ga", "Ga", "Ga", "Ga", "Sb", "Ga", "Sb", "Ga", "Sb", "Sb", "Ga", "Ga", "Ga", "Ga", "Sb", "Ga", "Ga", "Sb", "Sb", "Sb", "Sb", "Sb", "Ga", "Sb", "Sb", "Ga", "Ga", "Ga", "Ga", "Co", "Co", "Nb", "Co", "Co", "Co", "Nb", "Nb", "Nb", "Co", "Nb", "Nb", "Co", "Co", "Co", "Co", "Co", "Co", "Co", "Co", "Co", "Nb", "Nb", "Nb", "Nb", "Nb", "Nb", "Co", "Co", "Co", "Co", "Co", "Co", "Co", "Co", "Co", "Co", "Co", "Co", "Nb", "Nb", "Nb", "Nb", "Nb", "Nb", "Co", "Co", "Co", "Co", "Co", "Co", "Co", "Co", "Co", "Co", "Co", "Co", "Nb", "Nb", "Nb", "Nb", "Nb", "Nb", "Co", "Co", "Co", "Co", "Co", "Co", "Co", "Co", "Co"], "cartesian_positions_angstrom": [[6.24, 5.479, -16.072], [3.313, 9.666, -15.984], [0.41, 1.474, -16.016], [4.722, 2.949, -16.081], [1.882, 4.073, -16.051], [4.727, -0.111, -15.994], [7.698, 8.111, -16.057], [7.64, 11.179, -16.057], [1.857, 7.105, -16.036], [4.768, 7.564, -16.07], [7.65, 3.481, -16.034], [1.874, 11.716, -15.972], [1.143, 9.687, -14.918], [5.524, 9.63, -14.968], [2.602, 1.471, -14.899], [8.379, 5.542, -14.874], [4.022, 5.533, -14.909], [6.919, 1.402, -14.894], [6.202, 6.996, -13.913], [6.24, 11.616, -13.779], [6.114, 3.878, -13.904], [3.297, 8.094, -13.804], [7.711, 9.563, -13.727], [0.444, 2.976, -13.836], [3.219, 3.599, -13.87], [1.768, 5.53, -13.643], [4.749, 1.423, -13.831], [0.416, -0.04, -13.724], [3.372, 11.204, -13.573], [0.418, 7.526, -13.642], [1.18, 9.878, -12.476], [5.438, 9.5, -12.614], [8.023, 5.228, -12.462], [4.228, 5.55, -12.493], [2.509, 1.497, -12.261], [6.964, 1.51, -12.227], [7.564, 11.078, -11.846], [3.316, 9.377, -11.581], [7.454, 7.915, -11.546], [2.025, 7.117, -11.43], [8.658, 4.487, -9.916], [4.396, 4.536, -9.97], [2.225, 2.989, -9.922], [4.61, 11.005, -10.093], [6.528, 2.902, -9.824], [0.137, 11.016, -9.584], [2.255, 9.444, -9.499], [6.696, 9.452, -9.404], [0.021, 6.068, -7.68], [4.329, 6.047, -7.692], [2.183, 1.596, -7.619], [6.384, 1.515, -7.569], [4.239, 12.174, -7.648], [2.188, 7.642, -7.571], [6.506, 7.598, -7.543], [-0.033, 0.188, -7.427], [0.0, 10.731, -5.42], [0.0, 4.599, -5.42], [4.336, 10.731, -5.42], [4.336, 4.599, -5.42], [2.168, 3.066, -5.42], [2.168, 9.198, -5.42], [6.504, 3.066, -5.42], [6.504, 9.198, -5.42], [2.168, 1.533, -3.252], [2.168, 7.665, -3.252], [6.504, 1.533, -3.252], [6.504, 7.665, -3.252], [4.336, 6.132, -3.252], [4.336, 0.0, -3.252], [0.0, 6.132, -3.252], [0.0, 0.0, -3.252], [4.336, 4.599, -1.084], [4.336, 10.731, -1.084], [0.0, 4.599, -1.084], [0.0, 10.731, -1.084], [6.504, 9.198, -1.084], [6.504, 3.066, -1.084], [2.168, 9.198, -1.084], [2.168, 3.066, -1.084], [6.504, 7.665, 1.084], [6.504, 1.533, 1.084], [2.168, 7.665, 1.084], [2.168, 1.533, 1.084], [0.0, 0.0, 1.084], [0.0, 6.132, 1.084], [4.336, 0.0, 1.084], [4.336, 6.132, 1.084], [0.0, 10.731, 3.252], [0.0, 4.599, 3.252], [4.336, 10.731, 3.252], [4.336, 4.599, 3.252], [2.168, 3.066, 3.252], [2.168, 9.198, 3.252], [6.504, 3.066, 3.252], [6.504, 9.198, 3.252], [2.168, 1.533, 5.42], [2.168, 7.665, 5.42], [6.504, 1.533, 5.42], [6.504, 7.665, 5.42], [4.336, 6.132, 5.42], [4.336, 0.0, 5.42], [0.0, 6.132, 5.42], [0.0, 0.0, 5.42], [0.017, 10.69, 7.55], [6.477, 3.118, 7.509], [4.313, 10.714, 7.565], [2.213, 3.078, 7.597], [8.671, 4.578, 7.581], [4.331, 4.656, 7.618], [2.17, 9.127, 7.664], [6.48, 9.152, 7.689], [0.254, 0.254, 9.432], [4.249, 0.11, 9.633], [6.558, 1.519, 9.619], [8.631, 6.055, 9.777], [4.322, 6.082, 9.882], [2.258, 1.874, 10.013], [2.094, 7.614, 9.922], [6.471, 7.647, 9.962], [3.961, 10.249, 11.477], [0.574, 11.012, 11.616], [6.763, 2.916, 11.824], [0.234, 4.716, 12.18], [4.354, 4.574, 12.209], [1.301, 8.318, 12.461], [6.139, 8.678, 12.48], [3.249, 0.539, 12.594], [7.188, 0.351, 12.699], [2.297, 10.63, 13.596], [6.642, 4.513, 13.78], [2.255, 2.958, 13.529], [0.911, 0.427, 13.725], [3.656, 8.596, 13.663], [8.209, 2.409, 13.75], [8.008, 6.956, 13.901], [5.221, 11.155, 13.882], [8.074, 10.083, 13.917], [5.116, 6.651, 13.849], [2.351, 6.028, 13.894], [5.159, 2.019, 13.881], [0.168, 4.422, 14.879], [1.602, 8.599, 14.875], [5.92, 8.566, 14.905], [4.481, 4.486, 14.873], [3.037, 0.392, 14.968], [7.381, 0.382, 15.04], [2.308, 4.475, 16.011], [5.198, 0.423, 16.096], [8.139, 8.517, 16.076], [0.918, 11.144, 16.065], [3.754, 10.097, 16.04], [6.694, 2.948, 16.05], [0.9, 1.92, 15.99], [6.638, 5.96, 16.055], [3.804, 7.07, 16.067], [3.711, 2.482, 16.008], [0.885, 6.509, 16.031], [6.661, 10.58, 16.101], [3.04, 0.42, 17.234], [5.941, 8.559, 17.206], [0.166, 4.482, 17.195], [7.398, 0.388, 17.254], [1.619, 8.564, 17.201], [4.486, 4.495, 17.195], [0.887, 0.392, 18.369], [3.771, 8.582, 18.376], [6.652, 4.475, 18.366], [2.32, 2.982, 18.373], [5.235, 11.148, 18.378], [8.137, 7.038, 18.363], [5.179, 1.936, 18.36], [8.094, 10.061, 18.378], [2.3, 5.997, 18.35], [8.105, 2.447, 18.365], [2.34, 10.608, 18.372], [5.217, 6.523, 18.376], [7.389, 0.384, 19.542], [1.613, 8.563, 19.526], [4.486, 4.488, 19.517], [3.059, 0.395, 19.538], [5.942, 8.558, 19.524], [8.816, 4.475, 19.506], [5.224, 0.409, 20.676], [8.106, 8.531, 20.685], [2.328, 4.476, 20.675], [6.688, 2.967, 20.682], [0.924, 11.114, 20.671], [3.798, 7.045, 20.691], [0.866, 1.883, 20.678], [3.768, 10.071, 20.69], [6.633, 5.996, 20.692], [3.778, 2.441, 20.67], [6.672, 10.597, 20.67], [0.878, 6.509, 20.678], [3.065, 0.389, 21.843], [5.931, 8.578, 21.837], [0.147, 4.467, 21.811], [7.387, 0.389, 21.841], [1.605, 8.554, 21.837], [4.501, 4.492, 21.837]]}}], "notes_on_the_results": {"notes": ["the search could add or remove atoms at the chemical potentials given, as if from a reservoir, and the interface energy includes what that gained; had the two crystals been their only source, with pure elements left over, the same cells would give 0.80 J/m², or less if those elements reacted in turn", "the calculated gap is 0.2 to 0.4 eV narrower than the measured one", "the learned potential has no spin; in r²SCAN the moments were started parallel, and some may have turned over; no other start was tried, though another order may lie lower, and the real crystal may be antiferromagnetic or nonmagnetic"]}, "run_times": ["structure search with the learned potential PET-MAD, 2 runs (200 to 201 atoms): 1,201 to 1,276 s each on 16 vCPUs (AMD EPYC).", "r²SCAN relaxation in our DFT code, 2 runs (200 to 201 atoms): 2,739 to 3,703 s each on 60 vCPUs (Intel Xeon).", "r²SCAN single point in our DFT code (200 atoms): 4,429 s on 60 vCPUs (AMD EPYC).", "r²SCAN single point in our DFT code (201 atoms): 846 s on 60 vCPUs (Intel Xeon).", "r²SCAN relaxation of the bulk contact, strained and unstrained, in our DFT code, 2 runs (6 atoms): 370 to 372 s each on 4 vCPUs (Intel Xeon)."]}